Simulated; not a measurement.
{"formula": "BaMo0.7Sn0.3(PO4)2", "space_group": "P-1", "property": "random alloy", "of": {"alloy": "BaMo1-xSnx(PO4)2", "x": 0.3}, "method": {"name": "r²SCAN+U (U = 2.7 eV on Mo) on a special quasirandom cell of 120 atoms, at 0 K and without the entropy of mixing; the gap is HSE06's without spin–orbit coupling, from that cell's highest filled level to its lowest empty one", "program": "The DFT code, and icet 4.0 for the arrangement", "known_error": "In our one test on a magnet of a 4d or 5d metal HSE06's gap was about 2 eV wider than the measured one, and in 44 magnetic insulators of 3d metals it missed by 0.7 eV on average."}, "notes": ["The gap is that of one small arrangement, whose outermost levels may lie on a few atoms, so it can differ in a larger cell.", "In our tests two codes' mixing energies differed by up to 1.3 meV per atom, which here would be 0.07 eV in the interaction parameter.", "r²SCAN+U can choose the wrong magnetic order for an end member, or give one to a crystal that really has none.", "The cell holds only 3 Sn atoms, so it is a rough stand-in for a random alloy.", "The distances are means over each shared site's 6 nearest atoms."], "values": {"band_gap_eV": 2.1, "mixing_energy_meV_per_atom": 0.4, "interaction_parameter_eV_per_shared_site": 0.021, "formation_energy_eV_per_atom": -2.696, "net_spin_moment_μB_per_atom": null, "mean_sizes_of_spin_moments_in_atomic_spheres_μB": {"Mo": 1.11}, "density_g_per_cm3": 4.19, "volume_Å3_per_atom": 14.21, "volume_above_vegards_law_percent": 0.0, "mean_nearest_neighbour_distances_Å": {"Mo–O": 2.03, "Sn–O": 2.04}}, "structure": {"cell": {"a": 4.88, "b": 4.893, "c": 7.878, "alpha": 85.69, "beta": 86.14, "gamma": 65.43}, "sites": [["Ba", "1a", 0, 0, 0], [{"Mo": 0.7, "Sn": 0.3}, "1b", 0, 0, 0.5], ["P", "2i", 0.3698, 0.3723, 0.2904], ["O", "2i", 0.2335, 0.2429, 0.4396], ["O", "2i", 0.2473, 0.7156, 0.3096], ["O", "2i", 0.2823, 0.7698, 0.6891], ["O", "2i", 0.3092, 0.315, 0.1139]], "relaxed_in": "r²SCAN+U", "starting_structure": "one between the relaxed BaMo(PO4)2 and BaSn(PO4)2, both begun in the structure of BaMo(PO4)2, which is a measured one from the Crystallography Open Database"}, "ground_state": {"method": "r²SCAN+U", "program": "dft", "energy_above_hull_meV_per_atom": 0}, "notes_on_the_results": {"notes": ["The cell's spins were started in the antiferromagnetic order that was found for BaMo(PO4)2, with its ions' orbitals filled as in the end members. No other start was tried, so a lower state may exist, and a real alloy's spins may be disordered. The mixing energy is taken from each end member's own lowest state, which for BaSn(PO4)2 has no moments.", "The cell's net moment of 0.02 μB per atom doesn't count as a value, since it depends on how this one arrangement shares the atoms between the two directions of spin.", "The structure is the supercell's average, in BaMo(PO4)2's symmetry, and the atoms lie up to 0.06 Å from its sites. A learned potential took the relaxation's first steps, and DFT finished it.", "The formation energy is relative to bcc Ba, Mo's fitted energy, grey Sn, black P (measured enthalpies usually start from red P or else from white P, which lies higher) and O₂'s fitted energy."]}, "run_times": {"this_property": ["r²SCAN+U single point, 13 runs: from 5 s (12 atoms, 63 k-points, light settings) to 23 s (12 atoms, 60 k-points, spin-polarised) on 4 vCPUs, summing to 2.6 min.", "r²SCAN+U single point, 9 runs (spin-polarised): from 7 s (24 atoms, 36 k-points, light settings) to 39 s (24 atoms, 120 k-points) on 16 vCPUs (AMD EPYC), summing to 2.3 min.", "r²SCAN+U search for the lowest filling of the orbitals, 3 runs (spin-polarised, light settings): from 21 s (24 atoms, 12 k-points) to 67 s (12 atoms, 18 k-points) on 4 vCPUs, summing to 2.2 min.", "r²SCAN+U relaxation, 3 runs (spin-polarised): from 14 s (12 atoms, 63 k-points, 8 steps) to 39 s (24 atoms, 45 k-points, 12 steps) on 16 vCPUs, summing to 68 s.", "r²SCAN+U single point with band energies, 2 runs (24 atoms, 120 k-points, spin-polarised): 24 s (bands at 45 k-points) and 40 s (bands at 147 k-points) on 16 vCPUs (AMD EPYC).", "The learned potential PET-MAD, first guess at the structure, which DFT may not use (24 atoms): 11 s on 4 vCPUs (Intel Xeon).", "r²SCAN single point, 3 runs: from 16 s (12 atoms, 224 k-points) to 73 s (24 atoms, 128 k-points) on 16 vCPUs (Intel Xeon), summing to 1.8 min.", "r²SCAN relaxation (24 atoms, 36 k-points, 6 steps): 41 s on 16 vCPUs (Intel Xeon).", "r²SCAN single point with band energies, 2 runs (12 atoms, 224 k-points): 6 s (bands at 29 k-points) and 7 s (bands at 202 k-points) on 16 vCPUs (AMD EPYC).", "The learned potential PET-OMat, relaxations of the shaken end members, with the choice of their supercell (120 atoms): 53 s on 4 vCPUs (AMD EPYC).", "icet and the learned potential PET-OMat, search for a special quasirandom structure, and its relaxation to start DFT from (120 atoms): 32 s on 4 vCPUs (AMD EPYC).", "r²SCAN+U relaxation, unconverged (120 atoms, 8 k-points, spin-polarised, 6 steps): 6.2 min on 16 vCPUs (Intel Xeon).", "r²SCAN+U relaxation (120 atoms, 8 k-points, spin-polarised, 5 steps): 2.4 min on 16 vCPUs (AMD EPYC).", "r²SCAN+U single point (120 atoms, 30 k-points, spin-polarised): 25 min on 16 vCPUs (Intel Xeon).", "r²SCAN+U single point with band energies, 2 runs (120 atoms, 30 k-points, spin-polarised): 9.2 min (bands at 59 k-points) and 19 min (bands at 47 k-points) on 16 vCPUs.", "HSE06 single point with band energies, 2 runs (120 atoms, 4 k-points, bands at 2 k-points, spin-polarised): 12 to 13 min each on 32 vCPUs (Intel Xeon).", "PBEsol+U single point, 2 runs (120 atoms, 2 k-points, spin-polarised): 29 to 50 s each on 16 vCPUs (Intel Xeon).", "PBEsol+U search for the lowest filling of the orbitals (120 atoms, 2 k-points, spin-polarised, light settings): 12 min on 16 vCPUs (Intel Xeon).", "Together these used 36 vCPU-hours.", "Its runs, timed or not, include those on its pure end members."]}}